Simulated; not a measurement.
{"formula": "Hf2BSe", "space_group": "R-3m", "property": "Bader charges", "method": {"name": "r²SCAN, with Bader's analysis of the density", "program": "our DFT code", "known_error": "In our tests on over 100 crystals, our DFT code's and VASP's mean charges of an element differed by 0.01 e in the median, and by about 0.3 e at most, in perchlorates, where our DFT code's match a calculation with all the electrons."}, "notes": ["A Bader charge is not an oxidation state: in a salt it's usually smaller, and in an alloy it also counts how the atoms share the space.", "Our own script averages the atoms' charges, and gives any maximum of the density on a bond between two like atoms of a non-metal or metalloid to those atoms.", "Electrons between the atoms, as in an electride, count as an atom's unless the density has a maximum there.", "The values leave out spin–orbit coupling."], "values": {"mean_charges_e": {"Hf": 1.76, "B": -2.21, "Se": -1.31}, "mean_basin_volumes_Å3": {"Hf": 13.4, "B": 16.9, "Se": 24.4}}, "structure": {"cell": {"a": 3.54, "c": 18.785}, "sites": [["Hf", "6c", 0, 0, 0.268], ["B", "3a", 0, 0, 0], ["Se", "3b", 0, 0, 0.5]], "relaxed_in": "r²SCAN", "starting_structure": "a calculated one from the Alexandria database"}, "ground_state": {"method": "r²SCAN", "program": "our DFT code", "energy_above_hull_meV_per_atom": 55, "magnetic_order": "none"}, "notes_on_the_results": {"notes": ["The remaining notes are on the crystal's structure and ground state.", "The crystal lies 55 meV per atom above another structure of this formula, one from our own calculations in space group P6_3/mmc."]}, "run_times": {"this_property": ["Our DFT code, r²SCAN single point with Bader charges (4 atoms, 4,000 k-points): 35 s on 4 vCPUs (AMD EPYC)."]}}